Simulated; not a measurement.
{"formula": "Sc3InCN", "space_group": "P-3m1", "property": "optical response and colour of a metal", "method": {"name": "r²SCAN", "program": "dft", "known_error": "In our tests on 21 metals, its reflectance near 633 nm missed the measured one by 4 percentage points in the median, but by 19 to 28 in copper, TiN and AuAl₂, and in an earlier test by 38 in VN."}, "notes": ["The spectrum is that of independent particles, without local fields or spin–orbit coupling. The free electrons' damping isn't calculated, but taken as 0.1 eV. The transitions between bands are smeared by 0.1 eV, and their lifetimes, which would smooth peaks and dips, are left out.", "A reflectance is a flat surface's at normal incidence, and the colour is that of its mirror reflection in daylight. They and ε are means over polarisations. The film is free-standing and has that mean ε, and the sunlight is AM1.5G. The sphere is far smaller than the wavelength, and a value for a range is a mean over photon energy. The dip is the lowest clear local minimum from 390 to 750 nm, and its place is only rough.", "These are the figures of the magnetic order that is given, and can change much with that order. The plasma energy and colour can be far off if the moments are false.", "The lowest plasmon is taken as the first energy at which ε₁ rises through zero with an ε₂ under 2, or under 5 if that zero is sharp. The strongest peak of energy loss can lie far higher. Over 8 eV ε₁ often grazes zero, so the plasmon can be many eV wide, and another zero could have counted. Its energy hasn't been tested against measurement."], "caution": "The crystal's structure or ground state is in some doubt; see the notes after the results.", "structure": {"cell": {"a": 3.277, "c": 20.619}, "sites": [["Sc", "1a", 0, 0, 0], ["Sc", "1b", 0, 0, 0.5], ["Sc", "2d", "1/3", "2/3", 0.1199], ["Sc", "2d", "1/3", "2/3", 0.3754], ["In", "2c", 0, 0, 0.244], ["C", "2d", "1/3", "2/3", 0.57], ["N", "2d", "1/3", "2/3", 0.9357]], "relaxed_in": "r²SCAN", "starting_structure": "a calculated one from the Open Quantum Materials Database"}, "values": {"unscreened_plasma_energy_of_free_electrons_eV": 3.43, "least_unscreened_plasma_energy_over_polarisations_eV": 0.5, "polarisation_of_plasmon_and_onset": "across c", "lowest_plasmon_eV": 12.76, "interband_onset_eV": null, "reflectance_percent": {"450 nm": 34, "550 nm": 45, "633 nm": 53, "650 nm": 53}, "permittivity_at_633_nm": {"ε1": -1.1, "ε2": 13}, "dip_in_reflectance": {"wavelength_nm": 460, "reflectance_percent": 33}, "interband_ε2": {"0.5 eV": 58, "0.75 eV": 20, "1 eV": 15, "1.25 eV": 13, "1.5 eV": 13, "2 eV": 12, "3 eV": 8.6, "5 eV": 6.9}, "plasmonic_quality_−ε1/ε2_at_633_nm": 0.08, "colour_CIELAB": {"L*": 74, "a*": 2, "b*": 14, "C*": 14}, "sunlight_absorbed_by_an_opaque_piece_percent": 48, "daylight_through_a_10_nm_film_percent": 39, "width_of_hyperbolic_range_eV": 0.0, "absorption_of_a_small_sphere_in_water_um2_per_um3": {"400 to 700 nm": 22, "700 to 1350 nm": 6.9}, "mean_interband_ε2_from_800_to_2500_nm": 20}, "ground_state": {"method": "r²SCAN", "program": "dft", "energy_above_hull_meV_per_atom": 83, "magnetic_order": "ferromagnetic"}, "notes_on_the_results": {"notes": ["The free electrons' plasma energy is 3.43 eV (4.2 across c and 0.5 along c). The plasmon is given for light polarised across c, where the crystal conducts best. That polarisation's ε₁ first rises through zero at 2.59 eV, but with an ε₂ of 6.8 that is too damped to count as a plasmon. The lowest zero that is sharp, or has little loss, is the plasmon at 12.76 eV.", "Up to 8 eV, the mean ε₂ of the transitions between bands has a local peak of 9.5 at 3.6 eV. For light polarised across c, the ε₂ of the transitions between bands is already over 1 at 0.3 eV, the lowest energy that is looked at, so no onset is given. A clear window, in which it stays under 1 just above the plasmon, is looked for only where the plasmon lies under 5 eV.", "At 633 nm, by axis, ε is −5.5 + 12i across c and 7.6 + 16i along c. Depending on the polarisation, it reflects 57% across c and 45% along c, a contrast of 12 points.", "Between 0.5 and 5 eV, a small sphere of it in water absorbs with its most prominent peak at 2.52 eV, where its cross-section for each volume is 29 μm² per μm³ and ε is −0.82 + 7.1i for the polarisation that absorbs most. By 5 eV that cross-section has risen further, to 61. The sphere's plasmon needs ε₁ near −3.5 and a small ε₂.", "From 0.3 eV, the lowest energy that is looked at, to 2.58 eV, ε₁ is negative for one polarisation and positive for another, and that is the widest of several such stretches. But to count as hyperbolic it has to be larger in size than ε₂ in both, and no such range is 0.05 eV wide. Within that stretch it comes nearest at 0.99 eV, where ε is −15 + 19i across c and 7.0 + 8.4i along c.", "The remaining notes are on the crystal's structure and ground state.", "DFT often gives a metal weak moments that the real one lacks, so this one's may not be real."]}, "run_times": {"this_property": ["r²SCAN single point with independent-particle optics (12 atoms, 450 k-points, 146 bands, k·p interpolation between the k-points, spin-polarised): 85 s on 16 vCPUs (AMD EPYC)."]}}